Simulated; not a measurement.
{"formula": "MgIrTlH6", "space_group": "P312", "property": "effective masses", "method": {"name": "r²SCAN without spin–orbit coupling or phonons, as the bare bands' conductivity masses, averaged over each edge's carriers at 300 K", "program": "The DFT code and BoltzTraP2 26.3.1", "known_error": "Without spin–orbit coupling, masses in compounds of Tl, Pb, Bi, Po or At can be far off, and in our tests on two lead chalcogenides were about four times the measured ones or more."}, "notes": ["A carrier's mass is the harmonic mean over directions.", "The distance to the next band is the least at one k-point, among the states within 0.1 eV of the edge.", "Spin–orbit coupling on its heavy atoms can change the masses markedly.", "Coordinates of k are in the reciprocal axes of the conventional cell.", "The remaining notes are on the crystal's structure and ground state.", "The gap in r²SCAN is typically 20 to 30% too narrow, by our tests.", "With spin–orbit coupling a gap in r²SCAN is usually too narrow, so it needn't be nearer the real one than the gap without."], "structure": {"cell": {"a": 4.743, "c": 5.798}, "sites": [["Mg", "1a", 0, 0, 0], ["Ir", "1c", "1/3", "2/3", 0], ["Tl", "1f", "2/3", "1/3", 0.5], ["H", "6l", 0.0522, 0.3963, 0.1777]], "relaxed_in": "r²SCAN", "starting_structure": "a calculated one from the Alexandria database"}, "values": {"electron_mass_mₑ": 0.49, "electron_masses_by_direction_mₑ": {"in the ab plane": 0.51, "along c": 0.45}, "electron_density_of_states_mass_mₑ": 0.78, "effective_density_of_conduction_states_at_300_K_per_cm3": 1.7e+19, "conduction_bottom_at": "near k = (0.67, −0.33, 0.46)", "distance_to_the_next_conduction_band_eV": 2.49, "hole_mass_mₑ": 0.62, "hole_masses_by_direction_mₑ": {"in the ab plane": 1.6, "along c": 0.28}, "hole_density_of_states_mass_mₑ": 0.88, "effective_density_of_valence_states_at_300_K_per_cm3": 2.1e+19, "valence_top_at": "A", "distance_to_the_next_valence_band_eV": 0.56}, "ground_state": {"method": "r²SCAN", "program": "dft", "energy_above_hull_meV_per_atom": 27, "magnetic_order": "none"}, "run_times": {"this_property": ["r²SCAN single point with band energies, 4 runs (9 atoms, 81 k-points): from 6 s (bands at 1 k-point) to 13 s (bands at 77 k-points) on 4 vCPUs (Intel Xeon), summing to 43 s.", "r²SCAN single point with band energies, 3 runs (9 atoms, 81 k-points): from 6 s to 20 s (both of those: bands at 320 k-points) on 16 vCPUs (Intel Xeon), summing to 34 s.", "BoltzTraP2, band interpolation and Boltzmann transport (9 atoms, 2 bands, 544 irreducible k-points): 33 s on 4 vCPUs (AMD EPYC).", "Together these used 14 vCPU-minutes."]}}